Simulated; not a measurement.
{"formula": "Y2InB2", "space_group": "Cmmm", "property": "optical response and colour of a metal", "method": {"name": "r²SCAN", "program": "dft", "known_error": "In our tests on 21 metals, its reflectance near 633 nm missed the measured one by 4 percentage points in the median, but by 19 to 28 in copper, TiN and AuAl₂, and in an earlier test by 38 in VN."}, "notes": ["The spectrum is that of independent particles, without local fields or spin–orbit coupling. The free electrons' damping isn't calculated, but taken as 0.1 eV. The transitions between bands are smeared by 0.1 eV, and their lifetimes, which would smooth peaks and dips, are left out.", "A reflectance is a flat surface's at normal incidence, and the colour is that of its mirror reflection in daylight. They and ε are means over polarisations. The film is free-standing and has that mean ε, and the sunlight is AM1.5G. The sphere is far smaller than the wavelength, and a value for a range is a mean over photon energy.", "The lowest plasmon is taken as the first energy at which ε₁ rises through zero with an ε₂ under 2, or under 5 if that zero is sharp. The strongest peak of energy loss can lie far higher. Over 8 eV ε₁ often grazes zero, so the plasmon can be many eV wide, and another zero could have counted. Its energy hasn't been tested against measurement."], "structure": {"cell": {"a": 3.202, "b": 15.92, "c": 3.608}, "sites": [["Y", "4i", 0, 0.148, 0], ["In", "2c", 0.5, 0, 0.5], ["B", "4j", 0, 0.2664, 0.5]], "relaxed_in": "r²SCAN", "starting_structure": "a calculated one from the Open Quantum Materials Database"}, "values": {"unscreened_plasma_energy_of_free_electrons_eV": 4.65, "least_unscreened_plasma_energy_over_polarisations_eV": 2.51, "polarisation_of_plasmon_and_onset": "along a", "lowest_plasmon_eV": 14.38, "interband_onset_eV": null, "reflectance_percent": {"450 nm": 49, "550 nm": 52, "633 nm": 56, "650 nm": 56}, "permittivity_at_633_nm": {"ε1": -4.1, "ε2": 18}, "interband_ε2": {"0.5 eV": 39, "0.75 eV": 29, "1 eV": 24, "1.25 eV": 19, "1.5 eV": 18, "2 eV": 17, "3 eV": 11, "5 eV": 6.6}, "plasmonic_quality_−ε1/ε2_at_633_nm": 0.22, "colour_CIELAB": {"L*": 77, "a*": 2, "b*": 3, "C*": 4}, "sunlight_absorbed_by_an_opaque_piece_percent": 43, "daylight_through_a_10_nm_film_percent": 30, "width_of_hyperbolic_range_eV": 0.0, "absorption_of_a_small_sphere_in_water_um2_per_um3": {"400 to 700 nm": 18, "700 to 1350 nm": 6.5}, "mean_interband_ε2_from_800_to_2500_nm": 25}, "ground_state": {"method": "r²SCAN", "program": "dft", "energy_above_hull_meV_per_atom": 56, "magnetic_order": "none"}, "notes_on_the_results": {"notes": ["The free electrons' plasma energy is 4.65 eV (6.4 along a, 2.5 along b and 4.1 along c). The plasmon is given for light polarised along a, where the crystal conducts best. That polarisation's ε₁ first rises through zero at 8.08 eV, but with an ε₂ of 3.6 that is too damped to count as a plasmon. With such a loss a zero counts only if its width is under a fifth of its energy, and this one's width is 3.10 eV. The lowest zero that is sharp, or has little loss, is the plasmon at 14.38 eV.", "For light polarised along a, the ε₂ of the transitions between bands is already over 1 at 0.3 eV, the lowest energy that is looked at, so no onset is given. A clear window, in which it stays under 1 just above the plasmon, is looked for only where the plasmon lies under 5 eV.", "At 633 nm, by axis, ε is −13 + 23i along a, −2.1 + 14i along b and 2.4 + 17i along c. Depending on the polarisation, it reflects 68% along a, 51% along b and 49% along c, a contrast of 19 points.", "The absorption of a small sphere of it in water has no strong, clear peak between 0.5 and 5 eV, but rises to 72 μm² per μm³ by 5 eV. The sphere's plasmon needs ε₁ near −3.5 and a small ε₂.", "From 1.31 eV to 4.26 eV, ε₁ is negative for one polarisation and positive for another, and that is the widest of several such stretches. But to count as hyperbolic it has to be larger in size than ε₂ in both, and no such range is 0.05 eV wide. Within that stretch it comes nearest at 2.48 eV, where ε is −8.3 + 11i along a, 4.4 + 11i along b and 0.81 + 16i along c."]}, "run_times": {"this_property": ["r²SCAN single point with independent-particle optics (5 atoms, 640 k-points, 320-point k-mesh for the optics, 60 bands, k·p interpolation between the k-points): 35 s on 4 vCPUs (AMD EPYC)."]}}